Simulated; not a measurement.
{"material": "Ta₂C on Ga₂AsP(001)", "family": "metallic compounds on III–V and II–VI semiconductors", "design": {"semiconductor": "Ga2AsP", "face": "(001)", "contact": "Ta2C"}, "name": "Ta₂C on Ga₂AsP(001)", "semiconductor": "Ga2AsP", "semiconductor_face": "(001)", "contact": "Ta2C", "contact_structure": "relaxed from COD 8101059", "contact_space_group": "P-3m1", "spin": "none, so any magnetic order is left out", "terminating_element": null, "segregated_element": null, "method": "Periodic cells of alternating semiconductor and contact, each with two interfaces and its own orientation of the contact, which takes the strain. The learned potential PET-MAD chose each cell's endings and arrangement. Our DFT code then relaxed all but the semiconductor's middle in r²SCAN (PAW, 480 eV). A barrier joins r²SCAN's Fermi level to the bulk's HSE06 band edges through the electrostatic potential in that middle, with spin–orbit coupling in the valence edge. It and the interface energy are means of the cell's two interfaces. The interface energy is against the bulk semiconductor and the strained contact, whose strain energy is the learned potential's, at the chemical potentials given, which are in the middle of any range that is left free, and against the pure element for any added atoms. That with no reservoir has each cell at the potentials that favour it least, of those that the two crystals allow with the difference between the two mixed elements held as given. A relaxation has settled once its forces are under 0.12 eV/Å and the next step promises under 0.03 eV, or once they are under 0.35 eV/Å and two steps have gained under 0.03 eV.", "check_against_measurements": {"summary": "This method failed its comparison with measurements on such contacts. Against 47 published barriers of cleanly laid contacts on III–V crystals, nearly all pure metals and two on an antimony-covered face, it was 0.30 eV off (root mean square), and 0.19 eV too low on average. The difference between two contacts on one crystal was 0.22 eV off, which is worse than the 0.17 eV of predicting none, though the difference between two semiconductors under one metal did beat that. These compounds, the ordered alloys and interface energies are unchecked. So these values are this method's, and aren't known to be a real contact's.", "properties": {}}, "notes": ["with one cell, the barrier is that of the arrangement found, and another search could give a different one", "arsenic's chemical potential is against its layers as r²SCAN relaxed them, which lie much further apart than in grey arsenic", "every interface is clean and at 0 K; the search lets the outer 3 to 4 Å of each crystal mix, which for a reactive metal can take up most or all of the contact, as that may be only 11 Å thick", "the search is short and can miss the lowest arrangement, and the barriers have no image lowering or band bending", "the k-mesh is shifted to leave out the zone's centre, so states at a band's very edge aren't sampled; a negative barrier means that the Fermi level lies in the band, and its size is rough", "VASP supplied the band edges' small steps from the k-mesh to the true extrema, and the spin–orbit shift", "the two mixed elements' chemical potentials differ as the energies of formation of GaAs and GaP do, or as nearly as the contact allows", "Ga₂AsP is an ordered crystal, which stands for the alloy with equal parts"], "caution": "Some of these results are doubtful; see the notes after them.", "electron_barrier_eV": 0.81, "hole_barrier_eV": 1.0, "hse06_band_gap_eV": 1.81, "interface_energy_J_per_m2": 1.17, "interface_energy_with_no_reservoir_J_per_m2": 1.5, "values_are": "means over the cells", "cells_without_a_result": 0, "barrier_standard_error_eV": 0.14, "barrier_standard_error_is": "from the 0.14 eV by which such a contact's cells usually scatter", "chemical_potentials_against_the_elements_eV": {"Ga": -0.44, "As": -0.44, "P": -0.59, "Ta": -0.55, "C": -1.1}, "cells": [{"contact_face": "(0001)", "contact_strains_percent": [3.2, -0.7], "area_angstrom2": 77.2, "formula": "C27As25Ga45P27Ta54", "electron_barrier_eV": 0.81, "hole_barrier_eV": 1.0, "interface_energy_J_per_m2": 1.17, "rough_electron_barriers_at_the_semiconductors_upper_and_lower_faces_from_the_field_in_its_middle_eV": [0.71, 0.9], "k_mesh": [6, 2, 1], "largest_force_eV_per_angstrom": 0.096, "relaxation_settled": true, "thickest_mixed_layer_angstrom": 0.0, "contact_atoms": 81, "contact_atoms_over_3.6_angstrom_from_the_semiconductors": 47, "structure_from_the_learned_potential": {"lattice_angstrom": [[3.93, 3.931, 0.0], [-11.791, 7.861, 0.0], [-1.305, 3.58, 41.363]], "species": ["Ta", "Ta", "Ta", "Ta", "Ta", "Ta", "Ta", "Ta", "Ta", "C", "C", "C", "C", "C", "C", "C", "C", "C", "Ta", "Ta", "Ta", "Ta", "Ta", "Ta", "Ta", "Ta", "Ta", "P", "P", "P", "P", "P", "P", "Ga", "Ga", "Ga", "Ga", "Ga", "As", "As", "As", "As", "As", "Ga", "Ga", "Ga", "Ga", "Ga", "P", "P", "P", "P", "P", "Ga", "Ga", "Ga", "Ga", "Ga", "As", "As", "As", "As", "As", "Ga", "Ga", "Ga", "Ga", "Ga", "P", "P", "P", "P", "P", "Ga", "Ga", "Ga", "Ga", "Ga", "As", "As", "As", "As", "As", "Ga", "Ga", "Ga", "Ga", "Ga", "P", "P", "P", "P", "P", "Ga", "Ga", "Ga", "Ga", "Ga", "As", "As", "As", "As", "As", "Ga", "Ga", "Ga", "Ga", "Ga", "P", "P", "P", "P", "P", "Ga", "Ga", "Ga", "Ga", "Ga", "As", "As", "As", "As", "As", "P", "Ta", "Ta", "Ta", "Ta", "Ta", "Ta", "Ta", "Ta", "Ta", "C", "C", "C", "C", "C", "C", "C", "C", "C", "Ta", "Ta", "Ta", "Ta", "Ta", "Ta", "Ta", "Ta", "Ta", "Ta", "Ta", "Ta", "Ta", "Ta", "Ta", "Ta", "Ta", "Ta", "C", "C", "C", "C", "C", "C", "C", "C", "C", "Ta", "Ta", "Ta", "Ta", "Ta", "Ta", "Ta", "Ta", "Ta"], "cartesian_positions_angstrom": [[-3.141, 8.558, -16.981], [-6.223, 7.68, -16.963], [-0.933, 6.355, -16.96], [-8.424, 9.826, -16.95], [0.318, 1.104, -16.944], [-1.818, 3.304, -16.943], [-9.27, 6.772, -16.939], [1.211, 4.166, -16.916], [-4.015, 5.484, -16.917], [-9.72, 8.502, -15.747], [-4.474, 7.27, -15.745], [2.955, 3.715, -15.722], [-5.323, 4.18, -15.728], [-2.238, 5.035, -15.71], [-6.676, 9.418, -15.706], [-7.508, 6.382, -15.704], [-0.067, 2.853, -15.686], [0.801, 5.941, -15.677], [-2.67, 6.846, -14.583], [-7.097, 11.172, -14.526], [-4.887, 8.94, -14.507], [-5.819, 5.958, -14.48], [-1.403, 1.575, -14.469], [1.692, 2.371, -14.462], [-7.965, 8.136, -14.461], [-0.56, 4.63, -14.452], [-3.57, 3.708, -14.453], [-3.039, 8.552, -12.834], [-1.147, 6.42, -12.762], [-1.702, 3.293, -12.636], [-6.09, 7.725, -12.636], [-9.888, 8.35, -12.595], [2.024, 3.92, -12.558], [-3.698, 3.782, -11.341], [-7.986, 7.938, -11.216], [-0.0, 0.024, -11.162], [0.114, 3.946, -11.153], [-4.28, 7.918, -11.032], [-3.931, 5.81, -9.892], [-7.821, 9.852, -9.738], [0.023, 1.974, -9.716], [-7.98, 5.983, -9.714], [0.069, 5.893, -9.701], [-5.905, 5.856, -8.383], [-1.975, 5.897, -8.362], [-9.805, 9.833, -8.308], [-1.927, 1.954, -8.252], [-5.925, 9.852, -8.214], [-9.83, 7.89, -6.931], [-5.912, 3.921, -6.996], [-5.891, 7.823, -6.984], [1.976, 3.914, -6.943], [-1.965, 3.949, -6.971], [-7.861, 7.862, -5.61], [-3.93, 3.931, -5.61], [-3.93, 7.862, -5.61], [0.0, 0.0, -5.61], [0.0, 3.931, -5.61], [-7.861, 9.827, -4.171], [-3.93, 5.896, -4.171], [-7.861, 5.896, -4.171], [0.0, 1.965, -4.171], [0.0, 5.896, -4.171], [-9.826, 9.827, -2.731], [-5.896, 5.896, -2.731], [-5.896, 9.827, -2.731], [-1.965, 1.965, -2.731], [-1.965, 5.896, -2.731], [-9.826, 7.862, -1.39], [-5.896, 3.931, -1.39], [-5.896, 7.862, -1.39], [1.965, 3.931, -1.39], [-1.965, 3.931, -1.39], [-7.861, 7.862, -0.048], [-3.93, 3.931, -0.048], [-3.93, 7.862, -0.048], [0.0, 0.0, -0.048], [0.0, 3.931, -0.048], [-7.861, 9.827, 1.39], [-3.93, 5.896, 1.39], [-7.861, 5.896, 1.39], [0.0, 1.965, 1.39], [0.0, 5.896, 1.39], [-9.826, 9.827, 2.83], [-5.896, 5.896, 2.83], [-5.896, 9.827, 2.83], [-1.965, 1.965, 2.83], [-1.965, 5.896, 2.83], [-9.826, 7.862, 4.172], [-5.896, 3.931, 4.172], [-5.896, 7.862, 4.172], [1.965, 3.931, 4.172], [-1.965, 3.931, 4.172], [-7.861, 7.862, 5.513], [-3.93, 3.931, 5.513], [-3.93, 7.862, 5.513], [0.0, 0.0, 5.513], [0.0, 3.931, 5.513], [-7.888, 9.837, 6.929], [-3.918, 5.895, 6.989], [-7.828, 5.893, 6.959], [-0.008, 1.959, 6.947], [-0.014, 5.891, 6.988], [-5.908, 9.885, 8.298], [1.95, 1.974, 8.369], [-1.958, 1.923, 8.39], [-5.872, 5.869, 8.427], [-1.97, 5.893, 8.456], [-5.93, 7.941, 9.615], [-1.993, 3.872, 9.735], [-9.85, 7.882, 9.719], [1.984, 3.876, 9.77], [-1.963, 7.858, 9.898], [-7.865, 7.965, 10.966], [-4.057, 8.127, 11.023], [-0.026, 3.83, 11.046], [-11.768, 7.847, 11.117], [-3.892, 3.781, 11.224], [-7.867, 6.178, 12.575], [-0.062, 1.915, 12.591], [0.426, 5.705, 12.629], [-7.581, 9.75, 12.625], [-2.704, 5.266, 12.761], [-4.906, 7.188, 12.949], [-5.389, 9.076, 14.531], [-4.0, 3.774, 14.606], [-1.838, 1.608, 14.62], [-6.254, 6.013, 14.617], [-0.987, 4.708, 14.64], [-8.439, 8.181, 14.64], [-7.558, 11.29, 14.682], [1.232, 2.49, 14.695], [-3.226, 6.838, 14.701], [-6.693, 7.736, 15.82], [-2.303, 3.361, 15.834], [-4.48, 5.537, 15.839], [-3.656, 8.626, 15.843], [-9.743, 6.895, 15.848], [-1.404, 6.407, 15.848], [0.783, 4.244, 15.869], [-8.815, 9.948, 15.877], [-0.078, 1.233, 15.908], [-5.795, 4.241, 17.048], [-7.082, 9.49, 17.076], [-7.996, 6.421, 17.079], [-4.946, 7.31, 17.077], [-0.55, 2.96, 17.096], [0.328, 5.988, 17.098], [-2.738, 5.109, 17.098], [2.535, 3.843, 17.113], [-10.127, 8.633, 17.114], [-1.851, 1.635, 19.523], [1.21, 2.51, 19.523], [-4.034, 3.815, 19.513], [-0.979, 4.691, 19.521], [-6.218, 5.997, 19.506], [-3.162, 6.869, 19.507], [-8.395, 8.185, 19.515], [-5.339, 9.054, 19.511], [-7.52, 11.244, 19.519], [-2.289, 3.383, 20.76], [0.771, 4.257, 20.76], [-4.468, 5.565, 20.75], [-1.415, 6.439, 20.754], [-6.645, 7.748, 20.75], [-3.591, 8.621, 20.749], [-8.83, 9.934, 20.754], [-9.701, 6.875, 20.752], [-0.101, 1.199, 20.757], [-0.542, 2.944, 21.996], [2.519, 3.819, 21.992], [-2.725, 5.13, 21.996], [0.329, 6.003, 21.997], [-4.899, 7.312, 21.99], [-5.78, 4.257, 21.991], [-7.082, 9.498, 21.987], [-7.953, 6.443, 21.988], [-10.141, 8.622, 21.987]]}, "structure_relaxed_in_r2scan": {"lattice_angstrom": [[3.93, 3.931, 0.0], [-11.791, 7.861, 0.0], [-1.21, 3.663, 41.379]], "species": ["Ta", "Ta", "Ta", "Ta", "Ta", "Ta", "Ta", "Ta", "Ta", "C", "C", "C", "C", "C", "C", "C", "C", "C", "Ta", "Ta", "Ta", "Ta", "Ta", "Ta", "Ta", "Ta", "Ta", "P", "P", "P", "P", "P", "P", "Ga", "Ga", "Ga", "Ga", "Ga", "As", "As", "As", "As", "As", "Ga", "Ga", "Ga", "Ga", "Ga", "P", "P", "P", "P", "P", "Ga", "Ga", "Ga", "Ga", "Ga", "As", "As", "As", "As", "As", "Ga", "Ga", "Ga", "Ga", "Ga", "P", "P", "P", "P", "P", "Ga", "Ga", "Ga", "Ga", "Ga", "As", "As", "As", "As", "As", "Ga", "Ga", "Ga", "Ga", "Ga", "P", "P", "P", "P", "P", "Ga", "Ga", "Ga", "Ga", "Ga", "As", "As", "As", "As", "As", "Ga", "Ga", "Ga", "Ga", "Ga", "P", "P", "P", "P", "P", "Ga", "Ga", "Ga", "Ga", "Ga", "As", "As", "As", "As", "As", "P", "Ta", "Ta", "Ta", "Ta", "Ta", "Ta", "Ta", "Ta", "Ta", "C", "C", "C", "C", "C", "C", "C", "C", "C", "Ta", "Ta", "Ta", "Ta", "Ta", "Ta", "Ta", "Ta", "Ta", "Ta", "Ta", "Ta", "Ta", "Ta", "Ta", "Ta", "Ta", "Ta", "C", "C", "C", "C", "C", "C", "C", "C", "C", "Ta", "Ta", "Ta", "Ta", "Ta", "Ta", "Ta", "Ta", "Ta"], "cartesian_positions_angstrom": [[-3.171, 8.565, -16.976], [-6.272, 7.672, -16.957], [-0.984, 6.363, -16.966], [-8.459, 9.831, -16.948], [0.279, 1.102, -16.936], [-1.884, 3.288, -16.952], [-9.313, 6.766, -16.919], [1.164, 4.152, -16.904], [-4.058, 5.492, -16.934], [-9.768, 8.502, -15.721], [-4.516, 7.277, -15.756], [2.92, 3.704, -15.716], [-5.364, 4.173, -15.73], [-2.284, 5.034, -15.741], [-6.729, 9.41, -15.722], [-7.551, 6.379, -15.714], [-0.126, 2.834, -15.699], [0.749, 5.941, -15.706], [-2.733, 6.831, -14.564], [-7.163, 11.125, -14.474], [-4.933, 8.956, -14.519], [-5.843, 5.972, -14.471], [-1.468, 1.558, -14.473], [1.635, 2.375, -14.415], [-8.009, 8.135, -14.45], [-0.614, 4.627, -14.5], [-3.612, 3.719, -14.445], [-3.078, 8.568, -12.829], [-1.137, 6.383, -12.77], [-1.657, 3.282, -12.648], [-6.075, 7.739, -12.622], [-9.925, 8.393, -12.595], [2.112, 3.916, -12.506], [-3.697, 3.869, -11.428], [-8.013, 7.935, -11.249], [0.043, 0.006, -11.106], [0.146, 3.932, -11.155], [-4.291, 7.924, -10.998], [-3.919, 5.816, -9.872], [-7.801, 9.82, -9.713], [0.05, 1.977, -9.684], [-7.956, 6.002, -9.696], [0.081, 5.938, -9.749], [-5.886, 5.862, -8.362], [-1.945, 5.903, -8.365], [-9.784, 9.834, -8.282], [-1.936, 1.963, -8.264], [-5.906, 9.844, -8.203], [-9.828, 7.886, -6.916], [-5.906, 3.921, -6.982], [-5.883, 7.826, -6.963], [1.98, 3.928, -6.933], [-1.958, 3.953, -6.965], [-7.861, 7.862, -5.61], [-3.93, 3.931, -5.61], [-3.93, 7.862, -5.61], [0.0, 0.0, -5.61], [0.0, 3.931, -5.61], [-7.861, 9.827, -4.171], [-3.93, 5.896, -4.171], [-7.861, 5.896, -4.171], [0.0, 1.965, -4.171], [0.0, 5.896, -4.171], [-9.826, 9.827, -2.731], [-5.896, 5.896, -2.731], [-5.896, 9.827, -2.731], [-1.965, 1.965, -2.731], [-1.965, 5.896, -2.731], [-9.826, 7.862, -1.39], [-5.896, 3.931, -1.39], [-5.896, 7.862, -1.39], [1.965, 3.931, -1.39], [-1.965, 3.931, -1.39], [-7.861, 7.862, -0.048], [-3.93, 3.931, -0.048], [-3.93, 7.862, -0.048], [0.0, 0.0, -0.048], [0.0, 3.931, -0.048], [-7.861, 9.827, 1.39], [-3.93, 5.896, 1.39], [-7.861, 5.896, 1.39], [0.0, 1.965, 1.39], [0.0, 5.896, 1.39], [-9.826, 9.827, 2.83], [-5.896, 5.896, 2.83], [-5.896, 9.827, 2.83], [-1.965, 1.965, 2.83], [-1.965, 5.896, 2.83], [-9.826, 7.862, 4.172], [-5.896, 3.931, 4.172], [-5.896, 7.862, 4.172], [1.965, 3.931, 4.172], [-1.965, 3.931, 4.172], [-7.861, 7.862, 5.513], [-3.93, 3.931, 5.513], [-3.93, 7.862, 5.513], [0.0, 0.0, 5.513], [0.0, 3.931, 5.513], [-7.887, 9.831, 6.923], [-3.926, 5.894, 6.97], [-7.841, 5.888, 6.949], [-0.015, 1.958, 6.944], [-0.015, 5.88, 6.978], [-5.913, 9.852, 8.313], [1.948, 1.947, 8.367], [-1.963, 1.908, 8.405], [-5.885, 5.844, 8.417], [-1.981, 5.858, 8.445], [-5.956, 7.903, 9.62], [-2.044, 3.857, 9.746], [-9.852, 7.852, 9.714], [1.982, 3.848, 9.757], [-1.973, 7.822, 9.854], [-7.886, 7.92, 11.001], [-4.051, 8.083, 10.985], [-0.046, 3.814, 11.022], [-11.771, 7.817, 11.126], [-3.952, 3.765, 11.275], [-7.852, 6.084, 12.54], [-0.042, 1.896, 12.545], [0.435, 5.653, 12.632], [-7.552, 9.719, 12.637], [-2.684, 5.276, 12.752], [-4.918, 7.176, 12.944], [-5.371, 9.072, 14.54], [-4.016, 3.795, 14.582], [-1.831, 1.635, 14.603], [-6.262, 5.998, 14.617], [-0.979, 4.731, 14.662], [-8.465, 8.193, 14.633], [-7.546, 11.352, 14.628], [1.233, 2.515, 14.66], [-3.206, 6.88, 14.691], [-6.695, 7.749, 15.808], [-2.306, 3.387, 15.842], [-4.482, 5.553, 15.852], [-3.652, 8.633, 15.874], [-9.749, 6.909, 15.842], [-1.407, 6.413, 15.871], [0.791, 4.266, 15.868], [-8.819, 9.955, 15.86], [-0.074, 1.257, 15.895], [-5.799, 4.254, 17.065], [-7.077, 9.511, 17.04], [-7.994, 6.446, 17.079], [-4.95, 7.314, 17.08], [-0.546, 2.979, 17.082], [0.345, 6.019, 17.09], [-2.741, 5.125, 17.096], [2.536, 3.855, 17.09], [-10.134, 8.652, 17.116], [-1.834, 1.68, 19.53], [1.224, 2.564, 19.525], [-4.019, 3.86, 19.523], [-0.962, 4.733, 19.533], [-6.206, 6.043, 19.511], [-3.151, 6.915, 19.516], [-8.374, 8.237, 19.514], [-5.33, 9.103, 19.519], [-7.502, 11.293, 19.516], [-2.272, 3.426, 20.768], [0.79, 4.303, 20.767], [-4.452, 5.612, 20.756], [-1.398, 6.481, 20.762], [-6.63, 7.798, 20.752], [-3.576, 8.67, 20.751], [-8.815, 9.983, 20.755], [-9.684, 6.928, 20.751], [-0.081, 1.248, 20.76], [-0.522, 2.99, 22.01], [2.537, 3.868, 21.998], [-2.707, 5.177, 22.002], [0.348, 6.049, 22.004], [-4.882, 7.365, 21.99], [-5.759, 4.307, 21.989], [-7.063, 9.554, 21.989], [-7.933, 6.495, 21.99], [-10.12, 8.678, 21.987]]}}], "notes_on_the_results": {"notes": ["in cell 1 the two interfaces together are rich in the semiconductor's anions, as the search could choose among a face's endings and add atoms; a real contact with fewer to draw on could have another barrier", "the search could add or remove atoms at the chemical potentials given, as if from a reservoir, and the interface energy includes what that gained; had the two crystals been their only source, with pure elements left over or the alloy's proportions shifted, the same cells would give 1.50 J/m², or less if those elements reacted in turn", "along (001) this ordered alloy is a stack of pure planes, and the search tried only three of each face's four endings, so which parent compound's layer meets the contact, and a surplus of up to a plane, may come from that limit or from only a slight preference"]}, "run_times": ["structure search with the learned potential PET-MAD, 6 runs (126 to 213 atoms): 580 to 937 s each on 16 vCPUs (AMD EPYC).", "r²SCAN relaxation in our DFT code (178 atoms): 1,412 s on 16 vCPUs (Intel Xeon).", "r²SCAN single point in our DFT code (178 atoms): 721 s on 60 vCPUs (AMD EPYC)."]}